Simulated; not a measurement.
{"formula": "Pb3TiO5", "space_group": "P2_1", "property": "Seebeck coefficient against doping and temperature", "of": {"carriers": "electrons"}, "method": {"name": "Boltzmann equation at a constant relaxation time, on r²SCAN's bands with spin–orbit coupling", "program": "The DFT code and BoltzTraP2 26.3.1", "known_error": "In our only tests with gaps over 1 eV in r²SCAN, on three oxides and TiCoSb, whose gaps reach 2.2 eV, it fell short of all 14 measured coefficients, typically by a third. Our checks add no k-points between the lines that a note describes, so a value can occasionally be off by several times what they show, above all where many bands cross near an edge, as in a supercell."}, "notes": ["Each mass is that of one parabolic band with as many electrons and the same conductivity or Seebeck coefficient.", "The values without an axis are for grains of all orientations side by side. In so low a symmetry the axes are the conductivity's principal ones, which are found anew at each doping and temperature.", "While one sign of carrier conducts, the coefficient depends on how the relaxation time changes with energy, and not on its length. The second set of values has scattering in proportion to the density of states, which in doped crystals missed measurements by more, nearly always falling short, and sometimes had the wrong sign.", "The highest power factor is sought among the dopings of 10¹⁷ to 10²¹ per cm³ that give the coefficient the carriers' own sign, and leave the Fermi level within 0.5 eV of the gap.", "Doping only moves the Fermi level in the static crystal's bands, which is crude at 10²¹ per cm³. Phonon drag and polarons are left out, and whether the crystal can be so doped or so heated isn't calculated.", "The remaining notes are on the crystal's structure and ground state.", "In a wide-gap oxide of Ti, V, Nb, Ta, Mo or W, the gap in r²SCAN is typically 0 to 15% below the measured edge of absorption, by our tests.", "With spin–orbit coupling a gap in r²SCAN is usually too narrow, so it needn't be nearer the real one than the gap without."], "structure": {"cell": {"a": 5.459, "b": 10.56, "c": 5.65, "beta": 93.63}, "sites": [["Pb", "2a", 0.0222, 0, 0.0096], ["Pb", "2a", 0.0091, 0.2711, 0.5024], ["Pb", "2a", 0.4727, 0.5167, 0.5488], ["Ti", "2a", 0.4714, 0.2793, 0.0465], ["O", "2a", 0.1436, 0.9558, 0.3947], ["O", "2a", 0.2014, 0.8154, 0.9011], ["O", "2a", 0.3266, 0.3598, 0.7862], ["O", "2a", 0.3191, 0.3471, 0.2959], ["O", "2a", 0.4117, 0.1117, 0.0399]], "relaxed_in": "r²SCAN", "starting_structure": "a calculated one from the Open Quantum Materials Database"}, "values": {"net_doping_per_cm3": [1e+18, 1e+19, 1e+20, 1e+21], "seebeck_coefficient_microvolt_per_K": {"300 K": [-605, -408, -221, -66], "600 K": [-692, -494, -298, -112], "900 K": [-732, -534, -336, -143]}, "seebeck_coefficient_with_scattering_by_density_of_states_microvolt_per_K": {"300 K": [-525, -329, -154, -44], "600 K": [-635, -437, -245, -75], "900 K": [-684, -486, -290, -102]}, "seebeck_coefficient_by_axis_microvolt_per_K": {"best conducting": {"300 K": [-623, -426, -236, -62], "600 K": [-694, -496, -298, -104], "900 K": [-725, -527, -328, -130]}, "second": {"300 K": [-591, -394, -210, -68], "600 K": [-688, -490, -294, -116], "900 K": [-733, -535, -338, -148]}, "third": {"300 K": [-593, -396, -211, -74], "600 K": [-694, -496, -302, -126], "900 K": [-744, -545, -348, -160]}}, "conductivity_over_relaxation_time_1e18_per_ohm_m_s": {"300 K": [0.021, 0.21, 2.1, 18], "600 K": [0.018, 0.18, 1.8, 16], "900 K": [0.015, 0.15, 1.5, 13]}, "conductivity_over_relaxation_time_by_axis_1e18_per_ohm_m_s": {"best conducting": {"300 K": [0.027, 0.27, 2.7, 26], "600 K": [0.025, 0.25, 2.5, 22], "900 K": [0.021, 0.21, 2.0, 17]}, "second": {"300 K": [0.024, 0.23, 2.2, 17], "600 K": [0.019, 0.19, 1.8, 16], "900 K": [0.016, 0.16, 1.5, 13]}, "third": {"300 K": [0.014, 0.14, 1.3, 10], "600 K": [0.011, 0.11, 1.1, 9.7], "900 K": [0.0097, 0.097, 0.96, 8.7]}}, "fermi_level_above_the_conduction_band_bottom_eV": {"300 K": [-0.11, -0.05, 0.02, 0.14], "600 K": [-0.29, -0.17, -0.04, 0.12], "900 K": [-0.49, -0.31, -0.13, 0.09]}, "conductivity_mass_in_electron_masses": {"300 K": [1.3, 1.3, 1.4, 1.6], "600 K": [1.5, 1.5, 1.6, 1.8], "900 K": [1.8, 1.8, 1.9, 2.1]}, "seebeck_mass_in_electron_masses": {"300 K": [2.4, 2.4, 2.5, 2.3], "600 K": [2.3, 2.3, 2.3, 2.1], "900 K": [2.1, 2.1, 2.1, 1.9]}, "highest_power_factor_over_relaxation_time_1e10_W_per_m_K2_s": {"300 K": 12, "600 K": 23, "900 K": 29}, "doping_at_that_power_factor_per_cm3": {"300 K": 3e+20, "600 K": 5e+20, "900 K": 6e+20}, "seebeck_coefficient_at_that_power_factor_microvolt_per_K": {"300 K": -144, "600 K": -172, "900 K": -184}, "gap_of_these_bands_eV": 2.86}, "ground_state": {"method": "r²SCAN", "program": "dft", "energy_above_hull_meV_per_atom": 32, "magnetic_order": "none"}, "notes_on_the_results": {"notes": ["The bands have a gap of 2.86 eV, against a gap of 3.03 eV without spin–orbit coupling.", "Within 0.3 eV of their bottom, the conduction bands have minima at a point near k = (0.25, 0, 0.31) (2 valleys), at a point near k = (0.28, 0.36, 0.29) (4 valleys, in one spin–orbit branch, 0.25 eV higher) and at a point near k = (0.28, 0.5, 0.32) (2 valleys, in one spin–orbit branch, 0.27 eV higher). Here k is in the reciprocal axes of the conventional cell. Valleys with a barrier of under 15 meV between them count as one. Where the coupling parts the spins, a valley that is named for a point may lie beside it. Where two bands cross, the interpolation can make the crossing look like a valley.", "The sums count the calculated bands' states within 1.2 eV of the band edges, with BoltzTraP2's limit on the Fermi function's argument (fd._FD_XMAX) set to 60. For the second set, our script finds the mean squared velocity at each energy in bins of 0.005 meV, on up to eight randomly shifted k-meshes.", "BoltzTraP2 interpolated the bands from 1,233 k-points that symmetry leaves distinct, and misses further points near the edges by about 1 meV. The crystal's lattice planes lie up to 10.6 Å apart, so each k-point near a band edge was put on a line of 16 across the zone, at right angles to those planes. As a check, the sums were repeated with lines of half as many, and with a Fourier series that is smoother from one line to the next, each time with other random shifts. That changes the given tables of Seebeck coefficients and conductivities by 2% or less, with a coefficient's size taken as at least 86 μV/K and at most 500."]}, "run_times": {"this_property": ["r²SCAN+SOC single point with band energies, 3 runs (18 atoms, 36 k-points): from 36 s (bands at 31 k-points) to 2.4 min (bands at 202 k-points) on 16 vCPUs (AMD EPYC), summing to 3.9 min.", "r²SCAN+SOC single point with band energies, 5 runs (18 atoms, 36 k-points): from 2.0 min to 8.7 min (both of those: bands at 199 k-points) on 16 vCPUs (Intel Xeon), summing to 26 min.", "BoltzTraP2, band interpolation and Boltzmann transport, 3 runs (18 atoms, 24 bands): from 24 s (675 irreducible k-points) to 47 s (1,233 irreducible k-points) on 4 vCPUs, summing to 98 s.", "BoltzTraP2, band interpolation and search for valleys (18 atoms, 24 bands, 245 irreducible k-points): 2 s on 4 vCPUs (Intel Xeon).", "Together these used 8.1 vCPU-hours."]}}